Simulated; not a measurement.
{"formula": "Hf4C2O", "space_group": "C2/m", "property": "plasma frequency and Fermi velocity", "method": {"name": "r²SCAN", "program": "The DFT code and BoltzTraP2 26.3.1", "known_error": "In our tests on 28 metals, its plasma frequencies missed the measured ones by 13% in the median and were mostly too high, most of all in the magnets Fe and FeSn, at 1.7 and 2.6 times the measured."}, "notes": ["BoltzTraP2 interpolated the bands from 574 irreducible k-points. The sums over the Fermi surface are at 300 K, without spin–orbit coupling. The plasma frequency is Drude's, unscreened. All electrons are taken to have one mean free path λ, which isn't calculated. Correlations that make electrons heavier are left out."], "structure": {"cell": {"a": 12.072, "b": 3.23, "c": 5.612, "beta": 117.38}, "sites": [["Hf", "4i", 0.1303, 0, 0.8033], ["Hf", "4i", 0.3681, 0, 0.7047], ["C", "4i", 0.2568, 0, 0.2577], ["O", "2a", 0, 0, 0]], "relaxed_in": "r²SCAN", "starting_structure": "a calculated one from the Alexandria database"}, "values": {"plasma_frequency_eV": 3.43, "rms_fermi_velocity_1e5_m_per_s": 4.27, "resistivity_times_mean_free_path_1e-16_ohm_m2": 19.5, "lowest_plasma_frequency_eV": 2.61, "highest_plasma_frequency_eV": 3.92, "resistivity_times_mean_free_path_along_best_axis_1e-16_ohm_m2": 15.0, "resistivity_times_mean_free_path_along_worst_axis_1e-16_ohm_m2": 31.8}, "ground_state": {"method": "r²SCAN", "program": "dft", "energy_above_hull_meV_per_atom": 77, "magnetic_order": "none"}, "notes_on_the_results": {"notes": ["The plasma frequency is 3.92 eV at 12° from the normal to the ab plane, 3.64 along b and 2.61 at 12° from a, with a root mean square of 3.43. On their own k-mesh, these sums have 0.34 states per eV and atom at the Fermi level.", "The resistivity times λ is 15.0 × 10⁻¹⁶ Ω m² at 9° from the normal to the ab plane, 18.0 along b and 31.8 at 9° from a, with a harmonic mean of 19.5."]}, "run_times": {"this_property": ["r²SCAN single point with band energies, 3 runs (7 atoms, 480 k-points): from 9 s (bands at 218 k-points) to 14 s (bands at 574 k-points) on 16 vCPUs (AMD EPYC), summing to 34 s.", "BoltzTraP2, band interpolation and Boltzmann transport, 2 runs (7 atoms): 4 s (3 bands, 218 irreducible k-points) and 4 s (4 bands, 574 irreducible k-points) on 4 vCPUs (AMD EPYC).", "Together these used 9.6 vCPU-minutes."]}}